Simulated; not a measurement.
{"formula": "Sc6CSe3S2", "space_group": "C2/m", "property": "band gap", "method": {"name": "HSE06, without phonons or spin–orbit coupling", "program": "dft", "known_error": "In our tests HSE06 closed several narrow gaps, of up to 0.3 eV, and an optical one of 0.75 eV. A zero can also be false where the real crystal has a lower symmetry."}, "notes": ["The calculation keeps the crystal's symmetry, so it could miss a gap that needs orbitals or charges to order, or atoms to pair."], "values": {"band_gap_eV": 0.0}, "structure": {"cell": {"a": 6.407, "b": 11.086, "c": 6.509, "beta": 109.05}, "sites": [["Sc", "4i", 0.2279, 0, 0.7845], ["Sc", "8j", 0.2205, 0.1502, 0.2115], ["C", "2a", 0, 0, 0], ["Se", "2d", 0, 0.5, 0.5], ["Se", "4h", 0, 0.1726, 0.5], ["S", "4g", 0, 0.3341, 0]], "relaxed_in": "r²SCAN", "starting_structure": "a calculated one from the Alexandria database"}, "ground_state": {"method": "r²SCAN", "program": "dft", "energy_above_hull_meV_per_atom": 0, "band_gap_eV": 0.0, "magnetic_order": "none"}, "run_times": {"this_property": ["HSE06 single point with band energies (12 atoms, 84 k-points, bands at 10 k-points): 33 s on 16 vCPUs (AMD EPYC)."]}}